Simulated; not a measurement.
{"fragment": "Al(C2H5)3F", "formula": "AlC6H15F", "face": "γ-TiAl(110)", "about": "Part of a network of reactions for the thermal atomic layer deposition of TiAl on itself. The slab was cut from the crystal at rev-vdW-DF2's lattice (a = 2.808, c = 4.064 Å), and is 8.4 Å thick, with its lowest 57% of atoms held and Al outermost. Its indices are those of the usual four-atom cell, whose a is √2 times that one. In rev-vdW-DF2 it had the lowest surface energy, by only 1 to 3%, of 8 endings of 5 low-index faces that aren't polar, each in its smallest cell, at chemical potentials midway between those of the film's equilibria with its two neighbouring solids. In rev-vdW-DF2's tests of this slab with Cl, CO and an adatom, a finer k-mesh than the energies' moved an energy of adsorption by up to 0.02 eV (1.3%), a wider cell (where the site was the same) by 0.02 eV (1.4%), and more held layers by 0.09 eV (6.0%), where the percentages are of those energies' mean size. The film is taken to be this form of the crystal, though it may grow in another, or be amorphous. The clean slab has no moment in rev-vdW-DF2, but r²SCAN+rVV10 has a magnetic state that is 5 meV an atom lower, which isn't used.", "method": "Plane-wave PAW DFT. rev-vdW-DF2 made the structures and vibrations, from starts that learned potentials proposed, and r²SCAN+rVV10, optB88-vdW and RPBE are single points on those structures. optB88-vdW is close kin to rev-vdW-DF2, so their agreement shows little, and RPBE has no dispersion, so it binds large fragments too weakly. A star marks what is adsorbed. Each fragment is alone in its cell on a clean face, where a film that grows is crowded and rough. Energies are electronic, with no zero-point energy unless they say so. The slab is Al48Ti36, with its lowest 48 atoms held, in a cell of 1.37 nm² by 27.5 Å, with a dipole correction. Its k-mesh is 2×2 shifted for structures and 3×3 for energies, which are extrapolated from a Gaussian smearing of 0.2 eV. Each energy had a search for lower electronic states. rev-vdW-DF2's also tested for a magnet, and the other methods have spin only where it found one. Free molecules and solids were relaxed in rev-vdW-DF2 too, in cells and meshes of their own, and each method has one cutoff for them and the slab. Atoms count as bonded within 1.22 times the sum of their covalent radii plus 0.1 Å, and hollows of different stacking aren't told apart. Wavenumbers are with the slab held still, so by the reduced mass the stretch of a bond to one of its atoms is too low, by up to about half where that atom is much the lighter.", "search": "The learned potential PET-MAD relaxed 112 starts, which were made by docking it at random sites. It then tried 96 changes to the lowest. Another learned potential relaxed 144 more starts. DFT relaxed 5 of the proposed structures.", "known_errors": ["Against 9 binding energies of H, O and small molecules on Ru, Rh and Ir, derived from measurements, the mean absolute error was 0.33 eV (29% of the mean size) in rev-vdW-DF2, 0.49 (43%) in r²SCAN+rVV10, 0.33 (29%) in optB88-vdW and 0.29 (25%) in RPBE. In rev-vdW-DF2, all of them were too strong. RPBE's error is mostly that of NH₃ and two alkanes, which it binds too weakly or not at all. In rev-vdW-DF2, 7 differences between them of over 0.2 eV (0.61 on average) were 25% off, and 100% had the right sign. So rev-vdW-DF2 missed our pass mark (0.2 eV and 25%, with differences under 50% off and 85% right in sign). Trends between faces are barely tested. No measured case had a halogen, a precursor or a large ligand, or was on Mo or a compound.", "In all 26 whole reactions that were checked against tabulated enthalpies (of metal halides, carbonyls and RuO₄), all four methods put the way from the gaseous precursor to the film too far uphill, by a mean 1.6 to 1.9 eV a molecule (47% to 57% of the mean size). Their spread doesn't show this error, and how it's shared among the steps is unknown.", "A random 75 early fragments were searched again, about three times as hard and from another seed. In rev-vdW-DF2 that found a state over 0.1 eV lower (3% of a mean formation energy) in 6 of them, by at most 0.8 eV. The larger ones among them had had about 50 to 65 starts on PET-MAD, where later ones have 112."], "first_starts_that_became_something_else_on_PET-MAD": {"Al(C2H5)2F* + C2H5*": 12, "Al(C2H5)3* + F*": 10, "Al(C2H5)2* + C2H5* + F*": 3, "Al(C2H5)F* + 2 C2H5*": 2}, "formation_energy_eV": {"reaction": "Al(solid) + 6 CH4(g) + HF(g) → Al(C2H5)3F* + 5 H2(g)", "rev-vdW-DF2": 1.49, "r²SCAN+rVV10": 1.79, "optB88-vdW": 1.03, "RPBE": 3.22, "range": "2.19 eV, 116% of their mean size (0.76 eV without RPBE)", "signs": "agree"}, "in_rev-vdW-DF2": {"bonded": "C to 1 Al; F to 1 Al", "bonds_to_the_slab_Å": {"C2–Al(s)": [2.54], "F23–Al(s)": [1.82]}, "own_bonds_Å": {"Al1–C2": 2.04, "C2–C5": 1.52, "Al1–C9": 1.98, "C9–C12": 1.54, "Al1–C16": 1.98, "C16–C19": 1.54, "Al1–F23": 1.89}, "bader_charge_e": -0.99, "bader_charges_e": {"Al1": 2.32, "C2": -0.64, "C5": 0.03, "C9": -0.64, "C12": 0.03, "C16": -0.64, "C19": 0.03, "F23": -0.96}, "work_function_eV": {"clean": 4.29, "with_it": 4.62}, "largest_move_of_a_slab_atom_Å": 0.2, "poses_and_their_eV_above_it_on_the_structures_mesh": [["C to 1 Al; F to 1 Al", 0.0], ["C to 1 Al; F to 1 Al", 0.04]], "structure_Å": "Al1 0.00 0.00 3.62; C2 0.00 1.78 2.62; H3 -0.92 1.65 2.01; H4 0.93 1.64 2.01; C5 0.00 3.11 3.35; H6 0.00 3.99 2.68; H7 -0.89 3.21 4.00; H8 0.89 3.21 4.00; C9 1.73 -0.44 4.47; H10 1.71 -1.49 4.81; H11 1.83 0.15 5.41; C12 2.97 -0.20 3.59; H13 2.92 -0.82 2.67; H14 3.92 -0.45 4.09; H15 3.04 0.85 3.26; C16 -1.73 -0.43 4.47; H17 -1.72 -1.49 4.81; H18 -1.83 0.16 5.40; C19 -2.97 -0.19 3.59; H20 -2.92 -0.81 2.67; H21 -3.92 -0.44 4.09; H22 -3.04 0.86 3.26; F23 0.00 -1.01 2.02; Al(s) 0.01 1.92 0.08; Al(s) 0.00 -0.96 0.20"}, "run_times": ["a search for a fragment's poses with the learned potential PET-MAD (107 atoms): 1,272 s on 16 vCPUs (AMD EPYC).", "relaxations with a learned potential, and not DFT (107 atoms): 42 s on one shared H100.", "rev-vdW-DF2 relaxation of a slab, 6 runs (84 to 107 atoms): 24 to 773 s each on 16 vCPUs (AMD EPYC, Intel Xeon).", "rev-vdW-DF2 single point on a slab, with a search for lower electronic states, 3 runs (84 to 107 atoms): 22 to 1,288 s each on 16 vCPUs (AMD EPYC, Intel Xeon).", "r²SCAN+rVV10 single point on a slab, with a search for lower electronic states, 2 runs (84 to 107 atoms): 122 to 516 s each on 16 vCPUs (AMD EPYC, Intel Xeon).", "optB88-vdW single point on a slab, with a search for lower electronic states, 2 runs (84 to 107 atoms): 37 to 80 s each on 16 vCPUs (AMD EPYC, Intel Xeon).", "RPBE single point on a slab, with a search for lower electronic states, 2 runs (84 to 107 atoms): 27 to 43 s each on 16 vCPUs (AMD EPYC).", "rev-vdW-DF2 force constants of an adsorbate by finite differences in the DFT code, 4 runs (107 atoms): 451 to 1,279 s each on 16 vCPUs (AMD EPYC, Intel Xeon)."]}